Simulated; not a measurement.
{"formula": "Hf6FeRu5", "space_group": "Immm", "property": "Bader charges", "method": {"name": "r²SCAN, with Bader's analysis of the density", "program": "our DFT code", "known_error": "In our tests on over 100 crystals, our DFT code's and VASP's mean charges of an element differed by 0.01 e in the median, and by about 0.3 e at most, in perchlorates, where our DFT code's match a calculation with all the electrons."}, "notes": ["Sites are numbered by element in the order of the structure's list, and are given only where an element's atoms differ by 0.05 e or more.", "A Bader charge is not an oxidation state: in a salt it's usually smaller, and in an alloy it also counts how the atoms share the space.", "Our own script averages the atoms' charges, and gives any maximum of the density on a bond between two like atoms of a non-metal or metalloid to those atoms.", "Electrons between the atoms, as in an electride, count as an atom's unless the density has a maximum there.", "The values leave out spin–orbit coupling.", "The remaining notes are on the crystal's structure and ground state.", "r²SCAN puts the magnetic metals Cr, Fe and Co too low in energy beside many of their compounds, so one that has been made can seem unstable, most of all where that element is among its competing phases.", "r²SCAN can give a metal moments that are too large, or that the real one lacks, and can choose the wrong order."], "structure": {"cell": {"a": 4.548, "b": 6.445, "c": 13.642}, "sites": [["Hf", "4g", 0, 0.2471, 0], ["Hf", "8l", 0, 0.2516, 0.3348], ["Fe", "2b", 0, 0.5, 0.5], ["Ru", "2c", 0.5, 0.5, 0], ["Ru", "4i", 0, 0, 0.1665], ["Ru", "4j", 0.5, 0, 0.3333]], "relaxed_in": "r²SCAN", "starting_structure": "a calculated one from the Alexandria database"}, "values": {"mean_charges_e": {"Hf": 1.54, "Fe": -1.02, "Ru": -1.64}, "charges_of_unlike_sites_e": {"Ru1": -1.69, "Ru2": -1.7, "Ru3": -1.56}, "mean_basin_volumes_Å3": {"Hf": 13.0, "Fe": 16.6, "Ru": 21.1}}, "ground_state": {"method": "r²SCAN", "program": "our DFT code", "energy_above_hull_meV_per_atom": 18, "magnetic_order": "antiferromagnetic"}, "run_times": {"this_property": ["Our DFT code, r²SCAN single point with Bader charges (24 atoms, 240 k-points, spin-polarised): 4.3 min on 16 vCPUs (AMD EPYC)."]}}